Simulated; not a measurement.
{"formula": "HfZr3As4", "space_group": "P3m1", "property": "optical response and colour of a metal", "method": {"name": "r²SCAN", "program": "dft", "known_error": "In our tests on 21 metals, its reflectance near 633 nm missed the measured one by 4 percentage points in the median, but by 19 to 28 in copper, TiN and AuAl₂, and in an earlier test by 38 in VN."}, "notes": ["The spectrum is that of independent particles, without local fields or spin–orbit coupling. The free electrons' damping isn't calculated, but taken as 0.1 eV. The transitions between bands are smeared by 0.1 eV, and their lifetimes, which would smooth peaks and dips, are left out.", "A reflectance is a flat surface's at normal incidence, and the colour is that of its mirror reflection in daylight. They and ε are means over polarisations. The film is free-standing and has that mean ε, and the sunlight is AM1.5G. The sphere is far smaller than the wavelength, and a value for a range is a mean over photon energy. The dip is the lowest clear local minimum from 390 to 750 nm, and its place is only rough.", "The lowest plasmon is taken as the first energy at which ε₁ rises through zero with an ε₂ under 2, or under 5 if that zero is sharp. The strongest peak of energy loss can lie far higher. Over 8 eV ε₁ often grazes zero, so the plasmon can be many eV wide, and another zero could have counted. Its energy hasn't been tested against measurement."], "structure": {"cell": {"a": 3.822, "c": 12.843}, "sites": [["Hf", "1a", 0, 0, 0], ["Zr", "1a", 0, 0, 0.2649], ["Zr", "1b", "1/3", "2/3", 0.499], ["Zr", "1b", "1/3", "2/3", 0.7667], ["As", "1a", 0, 0, 0.6332], ["As", "1b", "1/3", "2/3", 0.1299], ["As", "1c", "2/3", "1/3", 0.382], ["As", "1c", "2/3", "1/3", 0.8856]], "relaxed_in": "r²SCAN", "starting_structure": "a calculated one from the Open Quantum Materials Database"}, "values": {"unscreened_plasma_energy_of_free_electrons_eV": 2.99, "least_unscreened_plasma_energy_over_polarisations_eV": 2.28, "polarisation_of_plasmon_and_onset": "across c", "lowest_plasmon_eV": 18.64, "interband_onset_eV": null, "reflectance_percent": {"450 nm": 38, "550 nm": 46, "633 nm": 54, "650 nm": 54}, "permittivity_at_633_nm": {"ε1": -2.9, "ε2": 17}, "dip_in_reflectance": {"wavelength_nm": 440, "reflectance_percent": 38}, "interband_ε2": {"0.5 eV": 49, "0.75 eV": 40, "1 eV": 34, "1.25 eV": 32, "1.5 eV": 27, "2 eV": 16, "3 eV": 11, "5 eV": 9.9}, "plasmonic_quality_−ε1/ε2_at_633_nm": 0.17, "colour_CIELAB": {"L*": 74, "a*": 4, "b*": 10, "C*": 10}, "sunlight_absorbed_by_an_opaque_piece_percent": 46, "daylight_through_a_10_nm_film_percent": 34, "width_of_hyperbolic_range_eV": 0.0, "absorption_of_a_small_sphere_in_water_um2_per_um3": {"400 to 700 nm": 17, "700 to 1350 nm": 5.6}, "mean_interband_ε2_from_800_to_2500_nm": 36}, "ground_state": {"method": "r²SCAN", "program": "dft", "energy_above_hull_meV_per_atom": 0, "magnetic_order": "none"}, "notes_on_the_results": {"notes": ["The free electrons' plasma energy is 2.99 eV (3.3 across c and 2.3 along c). The plasmon is given for light polarised across c, where the crystal conducts best. That polarisation's ε₁ first rises through zero at 1.75 eV, but with an ε₂ of 16 that is too damped to count as a plasmon. The lowest zero that is sharp, or has little loss, is the plasmon at 18.64 eV.", "For light polarised across c, the ε₂ of the transitions between bands is already over 1 at 0.3 eV, the lowest energy that is looked at, so no onset is given. A clear window, in which it stays under 1 just above the plasmon, is looked for only where the plasmon lies under 5 eV.", "At 633 nm, by axis, ε is −0.63 + 15i across c and −7.4 + 21i along c. Depending on the polarisation, it reflects 49% across c and 62% along c, a contrast of 13 points.", "The absorption of a small sphere of it in water has no strong, clear peak between 0.5 and 5 eV, but rises to 47 μm² per μm³ by 5 eV. The sphere's plasmon needs ε₁ near −3.5 and a small ε₂.", "From 0.3 eV, the lowest energy that is looked at, to 1.47 eV, ε₁ is negative for one polarisation and positive for another, and that is the widest of several such stretches. But to count as hyperbolic it has to be larger in size than ε₂ in both, and no such range is 0.05 eV wide. Within that stretch it comes nearest at 0.53 eV, where ε is −16 + 53i across c and 16 + 53i along c."]}, "run_times": {"this_property": ["r²SCAN single point with independent-particle optics (8 atoms, 484 k-points, 131 bands, k·p interpolation between the k-points): 1.8 min on 4 vCPUs (Intel Xeon)."]}}